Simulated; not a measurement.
{"formula": "Ta6MnRu5", "space_group": "Immm", "property": "electric field gradients and quadrupole couplings", "method": {"name": "r²SCAN", "program": "dft", "known_error": "In our tests on 74 crystals, none a known magnet or with a U, 83 quadrupole couplings lay typically 10% from the measured ones, but small ones can be far off, and in four salts with nearly degenerate d orbitals Fe's Mössbauer splittings were mostly 1.6 to 3 times too large."}, "notes": ["The gradients are for atoms at rest. Vzz is the tensor's principal value of largest size. A coupling is the size of eQVzz/h, for the isotope's tabulated quadrupole moment Q (Stone, IAEA, INDC(NDS)-0833, 2021). A site's number counts its element's sites in the structure's order.", "Spin–orbit coupling is left out, which can move the gradients at and beside Ta. In our tests it moved some heavy elements' by next to nothing, and Bi's in Bi₂Se₃ by over half.", "The gradients are those of the magnetic state, whose order, uneven filling of the orbitals or slight distortion can give a site a gradient or an asymmetry that the structure's symmetry forbids. Where it makes a site's atoms differ, the largest is given. An NQR line leaves out the hyperfine field of that order, which would split it.", "The remaining notes are on the crystal's structure and ground state.", "r²SCAN can give a metal moments that are too large, or that the real one lacks, and can choose the wrong order."], "caution": "Some of these results are doubtful; see the notes after them.", "structure": {"cell": {"a": 4.44, "b": 6.252, "c": 13.436}, "sites": [["Ta", "4g", 0, 0.2385, 0], ["Ta", "8l", 0, 0.2564, 0.3383], ["Mn", "2b", 0, 0.5, 0.5], ["Ru", "2c", 0.5, 0.5, 0], ["Ru", "4i", 0, 0, 0.1763], ["Ru", "4j", 0.5, 0, 0.3348]], "relaxed_in": "r²SCAN", "starting_structure": "a calculated one from the Alexandria database"}, "values": {"sites": {"Ta1": {"Vzz_1e21_V_per_m2": -2.06, "asymmetry": 0.66, "isotope": "181Ta", "quadrupole_coupling_size_MHz": 158, "highest_NQR_line_MHz": 32.2}, "Ta2": {"Vzz_1e21_V_per_m2": -1.44, "asymmetry": 0.17, "isotope": "181Ta", "quadrupole_coupling_size_MHz": 110, "highest_NQR_line_MHz": 23.6}, "Mn": {"Vzz_1e21_V_per_m2": 0.2, "asymmetry": 0.58, "Vzz_axis": "along c", "isotope": "55Mn", "quadrupole_coupling_size_MHz": 1.58, "highest_NQR_line_MHz": 0.449}, "Ru1": {"Vzz_1e21_V_per_m2": -4.45, "asymmetry": 0.18, "isotope": "101Ru", "quadrupole_coupling_size_MHz": 49.4, "highest_NQR_line_MHz": 14.7}, "Ru2": {"Vzz_1e21_V_per_m2": 3.34, "asymmetry": 0.47, "isotope": "101Ru", "quadrupole_coupling_size_MHz": 37.2, "highest_NQR_line_MHz": 10.7}, "Ru3": {"Vzz_1e21_V_per_m2": 1.1, "asymmetry": 0.54, "isotope": "101Ru", "quadrupole_coupling_size_MHz": 12.3, "highest_NQR_line_MHz": 3.5}}}, "ground_state": {"method": "r²SCAN", "program": "dft", "energy_above_hull_meV_per_atom": 74, "magnetic_order": "antiferromagnetic"}, "notes_on_the_results": {"notes": ["By Löwdin's projections, Mn's d orbitals hold 5.96 electrons, and dxy + dx²−y² − (dxz + dyz)/2 − dz² is −0.02, with z along the axis of Vzz. These counts move charge from anions to cations, so they compare only between sites with like neighbours, and to about 0.03 electron. A positive imbalance makes Vzz more positive, but uneven p orbitals, which aren't counted, often outweigh it.", "At Ta1, Ta2, Ru1, Ru2 and Ru3, a coarser mesh of k-points may change the gradient by up to a quarter, or by 0.04 × 10²¹ V/m² where it is small."]}, "run_times": {"this_property": ["r²SCAN single point with electric field gradients, 2 runs (24 atoms, spin-polarised): 43 s (252 k-points) and 85 s (504 k-points) on 16 vCPUs (AMD EPYC).", "r²SCAN single point (24 atoms, 240 k-points, spin-polarised): 2.2 min on 16 vCPUs (Intel Xeon).", "Together these used 69 vCPU-minutes."]}}